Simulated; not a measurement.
{"formula": "LaAu2Al4Ge", "space_group": "P4/nmm", "property": "Mössbauer parameters", "of": {"nucleus": "197Au"}, "method": {"name": "r²SCAN", "program": "dft", "known_error": "Those of linear gold(I) were 11 to 38% too small, and those of square-planar gold(III) up to 1.9 mm/s off, most of all where the measured one is near zero."}, "notes": ["Spin–orbit coupling is left out, which can move the gradients at and beside Au. In our tests it moved some heavy elements' by next to nothing, and Bi's in Bi₂Se₃ by over half.", "The line was fitted to shifts from −1.47 to +2.45 mm/s, so one outside that range may be further off."], "caution": "Some of these results are doubtful; see the notes after them.", "structure": {"origin_choice": 2, "cell": {"a": 6.13, "c": 8.302}, "sites": [["La", "2a", 0.75, 0.25, 0], ["Au", "2b", 0.75, 0.25, 0.5], ["Au", "2c", 0.25, 0.25, 0.1577], ["Al", "8j", 0.0032, 0.0032, 0.3264], ["Ge", "2c", 0.25, 0.25, 0.8501]], "relaxed_in": "r²SCAN", "starting_structure": "a guess, made by putting other elements into another crystal's structure, and relaxing or resizing it with learned potentials"}, "values": {"sites": {"Au1": {"isomer_shift_mm_per_s": null, "quadrupole_splitting_mm_per_s": 0.87, "Vzz_1e21_V_per_m2": 8.22, "asymmetry": 0, "Vzz_axis": "along c"}, "Au2": {"isomer_shift_mm_per_s": null, "quadrupole_splitting_mm_per_s": 0.46, "Vzz_1e21_V_per_m2": 4.3, "asymmetry": 0, "Vzz_axis": "along c (towards a neighbouring Ge)"}}}, "ground_state": {"method": "r²SCAN", "program": "dft", "energy_above_hull_meV_per_atom": 0, "magnetic_order": "none"}, "notes_on_the_results": {"notes": ["The parameters are for atoms at rest. Velocities are for the γ ray of 77.3 keV. The splitting has the sign of eQVzz, for the ground level's tabulated quadrupole moment Q of +547 mb (Stone, IAEA, INDC(NDS)-0833, 2021). A site's number counts its element's sites in the structure's order.", "At Au1 the isomer shift comes out as +5.30 mm/s.", "At Au2 the isomer shift comes out as +4.82 mm/s.", "At Au2, a coarser mesh of k-points changes the quadrupole splitting by 0.05 mm/s.", "By Löwdin's projections in the DFT code, Au1's d orbitals hold 9.48 electrons, and dxy + dx²−y² − (dxz + dyz)/2 − dz² is −0.02, with z along the axis of Vzz; Au2's d orbitals hold 9.51 electrons, and dxy + dx²−y² − (dxz + dyz)/2 − dz² is 0.00, with z along the axis of Vzz. These counts move charge from anions to cations, so they compare only between sites with like neighbours, and to about 0.03 electron. A positive imbalance makes Vzz more positive, but uneven p orbitals, which aren't counted, often outweigh it.", "The isomer shift is against a source in Pt, from the density at the nucleus by a straight line that is fitted to the measured shifts of 12 sites. It misses those by nearly a fifth of their range, so the shift isn't given as a value."]}, "run_times": {"this_property": ["r²SCAN single point with electric field gradients (16 atoms, 640 k-points): 46 s on 4 vCPUs (Intel Xeon).", "r²SCAN single point with electric field gradients on a coarser k-mesh as a check (16 atoms, 256 k-points): 36 s on 4 vCPUs (Intel Xeon).", "r²SCAN single point (16 atoms, 256 k-points): 35 s on 4 vCPUs (AMD EPYC).", "Together these used 7.8 vCPU-minutes."]}}